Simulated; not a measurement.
{"formula": "Mg2SnO4", "space_group": "P4_122", "property": "orbital make-up of the electronic states", "method": {"name": "r²SCAN, with Löwdin's projections of the states", "program": "our DFT code", "known_error": "In our tests on 61 crystals, our DFT code and VASP agreed within 0.05 eV on a centre and 1 point on a share nine times in ten, but another choice of orbitals often changes a share by 10 to 60% of itself, and typically moves a centre by 0.1 eV, or by 0.3 for an early metal's d and 0.7 for a metal's p."}, "notes": ["Our DFT code projects the states on free atoms' orbitals, made orthogonal by Löwdin's method, and our own script averages over energy, so counts and shares are approximate.", "A shell's centre is the mean energy of the middle 80% of its filled states, over all its element's atoms, and its marks are the means around their 10% and 90% points. Its count includes its share of the bonds, so a formally empty shell has one too.", "What a shell has below the lowest energy that is counted, as in the 2s bands of N, O and F, is left out, so its count can be short.", "Energies are from the valence-band top, and states are counted down to −12 eV, or −17 for Sn 5s. A shell may have gaps between its marks, so its centre is a mean and needn't be a level. Weight in a distant band can pull a mark far out, and the centre too.", "The shares of the highest filled and the lowest empty state are means over any states that are degenerate with them. Those within 0.3 eV can differ, since a flatter band nearby can outweigh that state.", "These states are calculated without spin–orbit coupling, which would split Sn 5p.", "The remaining notes are on the crystal's structure and ground state.", "The gap in r²SCAN is typically 20 to 30% too narrow, by our tests."], "caution": "Some of these results are doubtful; see the notes after them.", "values": {"filled_shells": {"Sn 5s": {"electrons_per_atom": 0.7, "centre_eV": -5.68, "lower_mark_eV": -6.8, "upper_mark_eV": -4.8}, "Sn 5p": {"electrons_per_atom": 0.9, "centre_eV": -3.26, "lower_mark_eV": -4.1, "upper_mark_eV": -1.7}, "O 2p": {"electrons_per_atom": 5.3, "centre_eV": -1.65, "lower_mark_eV": -4.1, "upper_mark_eV": -0.3}}, "shares_within_0.3_eV_of_the_valence_band_top_percent": {"O 2p": 98, "the rest": 2}, "shares_within_0.3_eV_of_the_conduction_band_bottom_percent": {"Sn 5s": 23, "O 2p": 14, "the rest": 62}, "shares_of_the_highest_filled_state_percent": {"O 2p": 98, "the rest": 2}, "shares_of_the_lowest_empty_state_percent": {"Sn 5s": 23, "O 2p": 11, "the rest": 66}}, "structure": {"cell": {"a": 6.113, "c": 8.635}, "sites": [["Mg", "4a", 0, 0.2326, 0], ["Mg", "4c", 0.251, 0.251, 0.375], ["Sn", "4b", 0.5, 0.2343, 0], ["O", "8d", 0.0132, 0.2532, 0.7578], ["O", "8d", 0.2552, 0.4782, 0.9905]], "relaxed_in": "r²SCAN", "starting_structure": "a calculated one from the Alexandria database"}, "ground_state": {"method": "r²SCAN", "program": "our DFT code", "energy_above_hull_meV_per_atom": 0, "magnetic_order": "none"}, "notes_on_the_results": {"notes": ["The rest of the states lies in shells that aren't named, such as most elements' outer s, or in no orbital, as between the atoms. At the conduction-band bottom it is so large that the named shells are a poor description. Most metals' empty p shells aren't projected on, so their neighbours' counts and shares take in part of that weight."]}, "run_times": {"this_property": ["Our DFT code, r²SCAN single point with density of states (28 atoms, 48 k-points, 567-point k-mesh for the density of states): 43 s on 16 vCPUs (AMD EPYC)."]}}